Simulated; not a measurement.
{"formula": "BiNiO3", "space_group": "R3", "property": "surface energy and band edges", "of": {"face": "(0 1 -1 2)", "terminations": ["2 O, with Bi at 0.29 Å beneath it as cut", "O, with O at 0.21 Å and 2 Ni at 0.44 Å beneath it as cut"]}, "method": {"name": "r²SCAN+U (U = 2.4 eV on Ni) on a slab, with HSE06 for the band edges that are marked so", "program": "dft"}, "notes": ["The cut breaks 6.4 Bi–O (2.13 to 2.29 Å) and 6.4 Ni–O (2.03 to 2.08 Å) bonds per nm², for the two new faces together.", "The slab's two sides differ, so its energy and stress are their means, and any pair of numbers is in the order of the terminations.", "With a U, the d or f electrons at a face may have several states, and no other was sought.", "The slab is bare and stoichiometric. A learned potential (PET-OMat) chose its cut and starting positions, from which r²SCAN+U relaxed it, with its middle held.", "The values leave out spin–orbit coupling.", "The remaining notes are on the crystal's structure and ground state.", "In our tests on oxides of divalent Mn or Ni, the gap in r²SCAN with a U was mostly too narrow, by up to 1.8 eV.", "r²SCAN+U can choose the wrong magnetic order, or give one to a crystal that really has none."], "caution": "Some of these results are doubtful; see the notes after them.", "structure": {"cell": {"a": 5.439, "c": 14.417}, "sites": [["Bi", "3a", 0, 0, 0], ["Bi", "3a", 0, 0, 0.4866], ["Ni", "3a", 0, 0, 0.205], ["Ni", "3a", 0, 0, 0.7015], ["O", "9b", 0.0343, 0.6861, 0.2758], ["O", "9b", 0.0787, 0.356, 0.7708]], "relaxed_in": "r²SCAN+U (U = 2.4 eV on Ni)", "starting_structure": "a calculated one from the Alexandria database", "slab": {"atoms": 50, "thickness_A": 19.7, "surface_cell": {"a": 5.44, "b": 5.74, "gamma": 90.0}}}, "values": {"mean_surface_energy_J_per_m2": null, "ionisation_energy_eV": null, "electron_affinity_eV": null}, "ground_state": {"method": "r²SCAN+U", "program": "dft", "energy_above_hull_meV_per_atom": 37, "magnetic_order": "ferrimagnetic"}, "notes_on_the_results": {"notes": ["The slab, or the cell that it's set against, may not have kept the crystal's state of spins and orbitals, since the slab has under a quarter of that cell's gap. So its figures are unreliable, and none is given as a value.", "The remaining notes are on the crystal's structure and ground state.", "Its opposed Ni moments are equal, as in an antiferromagnet, and it counts as ferrimagnetic only because no symmetry relates their sites."], "on_the_method": {"known_error": "None applies, since it gives no value."}}, "run_times": {"this_property": ["The learned potential PET-OMat, first guess at the structure, which DFT may not use (10 atoms): 10 s on 4 vCPUs (AMD EPYC).", "The learned potential PET-OMat, screening and relaxations of candidate slabs, 3 runs (at most 96 atoms): from 84 s (1 face) to 4.3 min (14 faces) on 16 vCPUs (AMD EPYC), summing to 7.5 min.", "r²SCAN+U single point, 21 runs (spin-polarised): from 15 s (30 atoms, 16 k-points, cell with vacuum) to 18 min (100 atoms, 60 k-points, cell with vacuum) on 16 vCPUs (AMD EPYC), summing to 69 min.", "r²SCAN+U single point, 3 runs (10 atoms, spin-polarised): from 55 s (240 k-points) to 59 s (270 k-points) on 4 vCPUs (AMD EPYC), summing to 2.9 min.", "r²SCAN+U single point (100 atoms, 60 k-points, spin-polarised, cell with vacuum): 14 min on 32 vCPUs (AMD EPYC).", "r²SCAN+U relaxation in a fixed cell, 9 runs (spin-polarised, cell with vacuum): from 39 s (30 atoms, 49 k-points, 4 steps) to 15 min (100 atoms, 28 k-points, 8 steps) on 16 vCPUs (AMD EPYC), summing to 37 min.", "r²SCAN+U single point with band energies, 3 runs (spin-polarised, cell with vacuum): from 2.2 min (50 atoms, 100 k-points, bands at 14 k-points) to 21 min (100 atoms, 60 k-points, bands at 22 k-points) on 16 vCPUs (AMD EPYC), summing to 30 min.", "r²SCAN+U single point with band energies, 2 runs (10 atoms, bands at 1 k-point, spin-polarised): 11 s (4×4×4 k-mesh) and 23 s (196 k-points) on 4 vCPUs (AMD EPYC).", "HSE06 single point with band energies (10 atoms, 4×4×4 k-mesh, bands at 2 k-points, spin-polarised): 39 s on 16 vCPUs (AMD EPYC).", "HSE06 single point, 3 runs (spin-polarised, cell with vacuum): from 3.8 min (30 atoms, 16 k-points) to 13 min (60 atoms, 8 k-points) on 16 vCPUs (AMD EPYC), summing to 21 min.", "Together these used 52 vCPU-hours.", "These runs were for 5 cuts of its faces together."]}}